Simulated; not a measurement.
{"formula": "CrSO4·5H2O", "space_group": "P-1", "property": "band gap", "method": {"name": "HSE06, without phonons or spin–orbit coupling", "program": "dft", "known_error": "In our tests on 44 magnetic insulators of 3d metals, HSE06 missed the measured gap, mostly an edge of absorption, by 0.7 eV on average, and was usually too wide."}, "notes": ["Excitations within a partly filled d shell can absorb light far below this gap.", "Coordinates of k are in the reciprocal axes of the conventional cell.", "The remaining notes are on the crystal's structure and ground state.", "r²SCAN+U+rVV10 can choose the wrong magnetic order, or give one to a crystal that really has none."], "caution": "The crystal's structure or ground state is in some doubt; see the notes after the results.", "values": {"band_gap_eV": 4.13, "gap_type": "direct", "valence_top_at": "Γ", "conduction_bottom_at": "Γ", "least_direct_gap_eV": 4.13, "sizes_of_the_largest_moments_within_atomic_spheres_μB": {"Cr": 3.18}}, "structure": {"cell": {"a": 6.025, "b": 6.084, "c": 10.613, "alpha": 77.09, "beta": 82.73, "gamma": 72.21}, "sites": [["Cr", "1a", 0, 0, 0], ["Cr", "1g", 0, 0.5, 0.5], ["H", "2i", 0.0968, 0.1746, 0.7076], ["H", "2i", 0.117, 0.3173, 0.1008], ["H", "2i", 0.1608, 0.6291, 0.8777], ["H", "2i", 0.2285, 0.7966, 0.5145], ["H", "2i", 0.2484, 0.6147, 0.6481], ["H", "2i", 0.2905, 0.9039, 0.3051], ["H", "2i", 0.3264, 0.1016, 0.3668], ["H", "2i", 0.3419, 0.1599, 0.6286], ["H", "2i", 0.3528, 0.1791, 0.8707], ["H", "2i", 0.4368, 0.895, 0.8898], ["S", "2i", 0.3777, 0.5123, 0.2152], ["O", "2i", 0.0175, 0.7351, 0.9102], ["O", "2i", 0.146, 0.6983, 0.5776], ["O", "2i", 0.1713, 0.1988, 0.621], ["O", "2i", 0.2048, 0.7479, 0.1895], ["O", "2i", 0.305, 0.0342, 0.9], ["O", "2i", 0.3371, 0.3909, 0.3494], ["O", "2i", 0.3641, 0.3702, 0.1216], ["O", "2i", 0.3631, 0.9302, 0.3754], ["O", "2i", 0.3834, 0.4547, 0.7989]], "relaxed_in": "r²SCAN+U+rVV10 (U = 1 eV on Cr)", "starting_structure": "a calculated one from the Materials Project"}, "ground_state": {"method": "r²SCAN+U+rVV10", "program": "dft", "energy_above_hull_meV_per_atom": 45, "band_gap_eV": 2.4, "magnetic_order": "ferromagnetic", "kind_of_order_is_decided_in_this_method": false}, "notes_on_the_results": {"notes": ["Both edges belong to the majority spin.", "The valence bands are as high at the zone-boundary point k = (0, 0.5, 0.5), to within 0.01 eV.", "The remaining notes are on the crystal's structure and ground state.", "The magnetic order is undecided, since the lowest states are too close to rank with confidence."]}, "run_times": {"this_property": ["HSE06 single point with band energies (42 atoms, 24 k-points, bands at 6 k-points, spin-polarised): 80 s on 16 vCPUs (AMD EPYC)."]}}